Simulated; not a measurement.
{"formula": "SrAuF6", "space_group": "C2/m", "property": "band gap and magnetic moments under pressure", "method": {"name": "r²SCAN, from cells of slightly less and more volume with the shape and atoms relaxed, at 0 K", "program": "dft", "known_error": "In our tests of r²SCAN on nine mostly stiff crystals without moments, the gap's dE/d ln V was on average 1.0 eV from the measured one and its dE/dP 7 meV per GPa, though a soft crystal's error per GPa can be many times that, and those tests say nothing of a magnet's slopes."}, "notes": ["The slopes leave out spin–orbit coupling, which can change them.", "The remaining notes are on the crystal's structure and ground state.", "r²SCAN can choose the wrong magnetic order, or give one to a crystal that really has none."], "caution": "Some of these results are doubtful; see the notes after them.", "structure": {"cell": {"a": 6.423, "b": 6.514, "c": 5.766, "beta": 109.18}, "sites": [["Sr", "2a", 0, 0, 0], ["Au", "2d", 0, 0.5, 0.5], ["F", "4i", 0.1987, 0, 0.4862], ["F", "8j", 0.1115, 0.3037, 0.7945]], "relaxed_in": "r²SCAN", "starting_structure": "a calculated one from the Alexandria database"}, "values": {"gap_slope_with_pressure_meV_per_GPa": -36.4, "gap_slope_with_log_volume_eV": 1.6, "least_direct_gap_slope_with_log_volume_eV": 1.45, "log_moment_slope_with_log_volume": 0.16, "hydrostatic_bulk_modulus_GPa": 43.9}, "ground_state": {"method": "r²SCAN", "program": "dft", "energy_above_hull_meV_per_atom": 39, "band_gap_eV": 0.86, "band_gap_with_spin_orbit_eV": 0.82, "magnetic_order": "antiferromagnetic"}, "notes_on_the_results": {"notes": ["With 2% less and more volume (steps of 0.02 in ln V), and the shape and atoms relaxed, in the same magnetic order, the pressure changes by +0.94 and −0.81 GPa, which is a bulk modulus of 43.9 GPa. Each 1% of volume changes a by 0.71%, b by −0.17% and c by 0.75%, and the angles too.", "The r²SCAN gap changes by −32 meV when squeezed and by +32 meV when stretched, so dE/d ln V is 1.60 eV and dE/dP is −36.4 meV per GPa.", "The least direct gap changes by −31 meV when squeezed and by +27 meV when stretched, so its dE/d ln V is 1.45 eV and its dE/dP is −33.1 meV per GPa.", "The integral of the spin density's size, which is 0.14 μB per atom, changes by −0.33% when squeezed and by +0.32% when stretched, so d ln m/d ln V is 0.16.", "Its elastic constants didn't settle whether the structure is mechanically stable, and these results are for it with its symmetry kept.", "The remaining notes are on the crystal's structure and ground state.", "Without a U, the gap in r²SCAN of a compound with moments on an open d shell can be several times too narrow."]}, "run_times": {"this_property": ["r²SCAN relaxation in a fixed cell, 9 runs (16 atoms, 180 k-points, spin-polarised): from 20 s (2 steps) to 54 s (4 steps) on 16 vCPUs (Intel Xeon), summing to 5.9 min.", "r²SCAN single point with band energies, 3 runs (16 atoms, 180 k-points, bands at 54 k-points, spin-polarised): 26 to 30 s each on 16 vCPUs (Intel Xeon), summing to 82 s.", "Together these used 1.9 vCPU-hours."]}}